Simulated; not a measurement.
{"formula": "La12SnGe4S28", "space_group": "P1", "property": "Mössbauer parameters", "of": {"nucleus": "119Sn"}, "method": {"name": "r²SCAN", "program": "dft", "known_error": "In our tests its isomer shifts missed 27 measured ones by 0.12 mm/s on average, and its splittings were typically a quarter off, and too large for tin(II)."}, "notes": ["The parameters are for atoms at rest. Velocities are for the γ ray of 23.87 keV. The splitting has the sign of eQVzz, for the excited level's tabulated quadrupole moment Q of −132 mb (Stone, IAEA, INDC(NDS)-0833, 2021).", "The isomer shift is against CaSnO₃ or SnO₂, from the density at the nucleus by a straight line that is fitted to the measured shifts of 27 sites. How well it ranks similar crystals hasn't been tested.", "Spin–orbit coupling is left out, which can move the gradients at and beside Sn. In our tests it moved some heavy elements' by next to nothing, and Bi's in Bi₂Se₃ by over half.", "The remaining notes are on the crystal's structure and ground state.", "The gap in r²SCAN is typically 20 to 30% too narrow, by our tests."], "structure": {"cell": {"a": 10.39, "b": 11.766, "c": 11.932, "alpha": 119.5, "beta": 115.82, "gamma": 90.01}, "sites": [["La", "1a", 0, 0, 0], ["La", "1a", 0.008, 0.4937, 0.0226], ["La", "1a", 0.247, 0.6051, 0.7129], ["La", "1a", 0.2639, 0.099, 0.7378], ["La", "1a", 0.3536, 0.3717, 0.2502], ["La", "1a", 0.3641, 0.8495, 0.2355], ["La", "1a", 0.4748, 0.7794, 0.5913], ["La", "1a", 0.4961, 0.3056, 0.6118], ["La", "1a", 0.7628, 0.7997, 0.1346], ["La", "1a", 0.7839, 0.3177, 0.1437], ["La", "1a", 0.8926, 0.2478, 0.4988], ["La", "1a", 0.9014, 0.7273, 0.4876], ["Sn", "1a", 0.1304, 0.0617, 0.3689], ["Ge", "1a", 0.461, 0.4621, 0.0342], ["Ge", "1a", 0.4643, 0.9663, 0.0372], ["Ge", "1a", 0.7893, 0.0478, 0.696], ["Ge", "1a", 0.8018, 0.5544, 0.7063], ["S", "1a", 0.0129, 0.0092, 0.7671], ["S", "1a", 0.0264, 0.5206, 0.792], ["S", "1a", 0.0362, 0.2956, 0.1024], ["S", "1a", 0.0428, 0.8266, 0.1298], ["S", "1a", 0.2125, 0.2973, 0.6109], ["S", "1a", 0.2205, 0.8123, 0.6296], ["S", "1a", 0.2363, 0.3467, 0.9524], ["S", "1a", 0.2391, 0.8533, 0.9581], ["S", "1a", 0.2887, 0.1362, 0.2869], ["S", "1a", 0.2976, 0.6352, 0.2755], ["S", "1a", 0.3698, 0.0207, 0.5212], ["S", "1a", 0.3922, 0.5184, 0.5429], ["S", "1a", 0.4553, 0.6423, 0.0223], ["S", "1a", 0.4702, 0.1573, 0.049], ["S", "1a", 0.5416, 0.3155, 0.8894], ["S", "1a", 0.545, 0.8206, 0.8936], ["S", "1a", 0.605, 0.5009, 0.2585], ["S", "1a", 0.6089, 0.0032, 0.2625], ["S", "1a", 0.6498, 0.3673, 0.4816], ["S", "1a", 0.6494, 0.8598, 0.4727], ["S", "1a", 0.7054, 0.0434, 0.8375], ["S", "1a", 0.7301, 0.5544, 0.8574], ["S", "1a", 0.7947, 0.2366, 0.7024], ["S", "1a", 0.7958, 0.7363, 0.7005], ["S", "1a", 0.8672, 0.5966, 0.1986], ["S", "1a", 0.8877, 0.0976, 0.2103], ["S", "1a", 0.9558, 0.476, 0.4604], ["S", "1a", 0.9787, 0.9885, 0.4561]], "relaxed_in": "r²SCAN", "starting_structure": "a guess, made by putting other elements into another crystal's structure, and relaxing or resizing it with learned potentials"}, "values": {"sites": {"Sn": {"isomer_shift_mm_per_s": 1.11, "quadrupole_splitting_mm_per_s": -0.14, "Vzz_1e21_V_per_m2": 1.71, "asymmetry": 0.31, "Vzz_axis": "at 66° to its shortest bond (to S)"}}}, "ground_state": {"method": "r²SCAN", "program": "dft", "energy_above_hull_meV_per_atom": 0, "magnetic_order": "none"}, "notes_on_the_results": {"notes": ["By Löwdin's projections, Sn's valence shell holds 1.13 s and 2.00 p electrons, of which the p orbital along the axis of Vzz holds 0.66 electrons, and the two across it 0.67 each on average. These counts move charge from anions to cations, so they compare only between sites with like neighbours, and to about 0.03 electron. In our tests an imbalance of under 0.2 electron followed the gradient poorly. In a few test crystals an s electron was worth about +3.6 mm/s of shift, and a p electron −0.4."]}, "run_times": {"this_property": ["r²SCAN single point with electric field gradients (45 atoms, 48 k-points): 84 s on 16 vCPUs (AMD EPYC).", "r²SCAN single point (45 atoms, 48 k-points): 2.3 min on 16 vCPUs (AMD EPYC).", "Together these used 60 vCPU-minutes."]}}